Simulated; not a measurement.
{"formula": "Rb2Ni2PtSe4", "space_group": "Fmmm", "property": "electric field gradients and quadrupole couplings", "method": {"name": "r²SCAN+rVV10", "program": "our DFT code", "known_error": "In our tests on 74 crystals, 83 quadrupole couplings of various elements lay typically 10% from the measured ones, and within 25% four times in five, though small ones can be far off."}, "notes": ["The gradients are for atoms at rest. Vzz is the tensor's principal value of largest size. A coupling is the size of eQVzz/h, for the isotope's tabulated quadrupole moment Q (Stone, IAEA, INDC(NDS)-0833, 2021).", "Spin–orbit coupling is left out, which can move the gradients at and beside Pt. In our tests it moved some heavy elements' by next to nothing, and Bi's in Bi₂Se₃ by over half.", "The gradient at Ni is less sure than the known error says. In our repeats of gradients over 0.3 × 10²¹ V/m² that passed our other checks, our DFT code's and VASP's sizes differed by over a quarter at 17 of 48 sites of Ni and 12 of 44 of Ir, against 4% of all others."], "caution": "Some of these results are doubtful; see the notes after them.", "structure": {"cell": {"a": 6.036, "b": 11.022, "c": 13.326}, "sites": [["Rb", "8i", 0, 0, 0.3483], ["Ni", "8e", 0.25, 0.25, 0], ["Pt", "4a", 0, 0, 0], ["Se", "16m", 0, 0.1726, 0.117]], "relaxed_in": "r²SCAN+rVV10", "starting_structure": "a calculated one from the Open Quantum Materials Database"}, "values": {"sites": {"Rb": {"Vzz_1e21_V_per_m2": 2.55, "asymmetry": 0.71, "Vzz_axis": "along c", "isotope": "87Rb", "quadrupole_coupling_size_MHz": 8.24, "highest_NQR_line_MHz": 4.45}, "Ni": {"Vzz_1e21_V_per_m2": -13.0, "asymmetry": 0.33, "isotope": "61Ni", "quadrupole_coupling_size_MHz": 50.8, "highest_NQR_line_MHz": 25.9}, "Pt": {"Vzz_1e21_V_per_m2": null}, "Se": {"Vzz_1e21_V_per_m2": 6.71, "asymmetry": 0.46}}}, "ground_state": {"method": "r²SCAN+rVV10", "program": "our DFT code", "energy_above_hull_meV_per_atom": 9, "magnetic_order": "none"}, "notes_on_the_results": {"notes": ["In 10²¹ V/m², Vzz comes out as −11.1 (asymmetry 0.88) at Pt. That isn't given as a value, since it's what is left of large parts that cancel, on which our codes have disagreed.", "Where the asymmetry is near 1, Vzz's sign and axis say little.", "The remaining notes are on the crystal's structure and ground state.", "At its size, the gap in r²SCAN+rVV10 is typically 20 to 40% too narrow, by our tests, and can be under half the real one."]}, "run_times": {"this_property": ["Our DFT code, r²SCAN+rVV10 single point with electric field gradients (9 atoms, 192 k-points): 45 s on 4 vCPUs (Intel Xeon)."]}}